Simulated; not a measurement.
{"material": "amorphous SiO₂/largely crystalline HfO₂ with an oxide layer of Zr, at 3.6×10¹⁴ cations/cm²", "family": "thinner and thicker dipole layers between amorphous silica and largely crystalline hafnia", "design": {"dopant": "Zr", "codopant": null, "share": 50, "cations": 4}, "added_cations_1e14_per_cm2": {"Zr": 3.63}, "method": "Learned potentials made this structure. NEP89 quenched the two films, and PET-MAD relaxed them, and then, with every mass set to 25 u, melted the middle of the stack at 5000 K, held it at 3200 K for 4.5 ps, cooled it to 1400 K in 9 ps and then to 100 K, and relaxed it. r²SCAN at 500 eV (PAW, Γ point, dipole correction) then relaxed it for up to 12 steps, towards 0.12 eV/Å. Atoms tagged 0 stayed where the potentials put them, and those tagged 2 moved as one body. The undoped stacks' and crystalline oxides' values were calculated beforehand in the DFT code, with the same PAW files. A threshold shift is the vacuum step of a blank, which is the same stack with a layer of HfO₂, less this stack's. The blank's layer has as many cations as this one. What HSE06 adds to the blank is taken from a blank with eight. No cell was tested for whether bonds still join the silica to the hafnia.", "check_against_measurements": "At this dose the method failed its check. With La, Al and Y, mean shifts from the blank were 0.165 V off, where predicting no shift gives 0.166, though the three came out in the measured order. From the stack with no layer, which wasn't the check's zero, they were 0.05 V off. The measured values were interpolated or scaled from other doses, and the other elements and quantities are unchecked at this one. No measured shift was compared for Zr.", "limits": "There is no silicon channel, gate metal or fixed charge, and the layer was put at the interface by hand. The potentials have no explicit long-range electrostatics. PET-MAD's energies favour large dipoles more than r²SCAN's do, so it probably exaggerates differences between layers. The slab's free faces can set its gap. The melt's height is fixed by an assumed volume for each oxide, which the added thickness mostly repeats.", "note": "This is one small glass. Its step scatters from glass to glass by 0.6 to 1.2 V, depending on the layer, so only the mean of many is a prediction. A state's shares are as the DFT code divides it among the atoms, and another division would give other shares.", "zero_of_the_shifts": "The blank only adds HfO₂ to HfO₂, which should shift nothing, yet its vacuum step lies 0.21 ± 0.05 V from that of the stack with no layer, for an unknown cause. So the zero of these shifts is unsure by about that much, and those from the blank were mostly more negative than the measured ones. This layer's mean shift is negative from the blank and positive from the stack with no layer, so the calculation doesn't show which way it moves a threshold.", "threshold_shift_of_all_cells_V": {"mean": -0.005, "standard_error": 0.066, "cells": 126, "mean_from_the_stack_with_no_layer": 0.207}, "r2SCAN": {"vacuum_step_hafnia_less_silica_eV": 1.059, "slab_gap_eV": 2.428, "highest_filled_state_shares": {"Si": 0.0, "O": 0.95, "Hf": 0.05, "Zr": 0.0}, "lowest_empty_state_shares": {"Si": 0.45, "O": 0.54, "Hf": 0.01, "Zr": 0.0}, "threshold_shift_V": -2.405, "largest_force_left_eV_per_angstrom": 0.319, "dopants": {"Zr": {"effective_coordination_number": 5.04, "oxygen_bond_angstrom": 2.068, "share_of_its_oxygens_on_Si": 0.37, "share_of_its_oxygens_on_Hf": 0.74}}, "Si_O_Si_bridges": 41, "oxygens_on_one_Si": 13, "O_O_bonds": 0}, "structure_from_the_learned_potentials": {"cell_angstrom": [10.5, 10.5, 28.0], "elements": "Si O Si O O Si Si O Si O O O O Si O Si O O O O Si O Si O O Si Si Si O O O O Si O O Si O O O Si O O O Si O Si O O O O O O O Si Si O O O O O O O Si Si Si O Si O O Si O O Hf Hf Hf Hf Hf O O O Hf Hf O Hf Hf O O O O O O Hf O O O O O O Hf Hf O Hf O O O O O O Hf O O O Hf O Hf O Hf Hf O O O O O Hf O Hf O O O O O Hf Hf O Hf Hf O O O O O O O O O O O Zr O Zr Zr Zr O O O O", "tags": "111100101001000000000101111000010101001010100010101100110001111111110011222122222111221121121212111112121112121222121121221212121221122121112122111111111111", "positions_angstrom": [[7.102, 4.773, 9.095], [1.702, 5.893, 10.43], [1.096, 9.516, 14.55], [9.045, 9.593, 12.43], [0.617, 8.298, 5.746], [5.634, 7.336, 8.427], [5.608, 4.129, 11.622], [6.863, 6.361, 8.876], [10.456, 10.057, 11.852], [8.092, 10.269, 7.822], [0.619, 5.64, 5.882], [5.161, 8.15, 9.786], [3.835, 1.949, 5.256], [0.667, 4.243, 6.712], [4.625, 6.351, 7.601], [8.202, 0.136, 6.228], [4.425, 3.103, 7.497], [7.179, 9.641, 5.416], [0.771, 4.534, 8.31], [8.822, 2.155, 8.456], [4.677, 1.736, 8.336], [5.896, 4.163, 9.99], [8.435, 2.931, 7.09], [2.774, 9.157, 9.408], [4.698, 2.751, 11.71], [1.093, 2.169, 12.066], [3.919, 1.502, 11.096], [1.352, 7.004, 6.342], [7.817, 1.752, 6.105], [5.42, 7.312, 5.254], [9.778, 3.491, 6.39], [10.026, 5.704, 11.909], [3.579, 0.453, 5.899], [6.833, 3.604, 12.59], [2.006, 3.444, 6.279], [3.971, 8.996, 10.547], [9.753, 10.49, 5.748], [1.272, 7.04, 7.975], [4.548, 10.463, 11.009], [5.799, 8.831, 5.821], [4.724, 3.395, 14.212], [2.869, 7.014, 5.793], [2.554, 1.416, 11.935], [7.788, 0.97, 8.871], [6.238, 1.427, 8.66], [0.658, 9.84, 6.244], [8.347, 4.737, 10.137], [2.009, 0.063, 5.689], [0.27, 9.214, 10.415], [0.725, 9.852, 7.853], [7.787, 0.241, 10.296], [6.359, 1.271, 14.001], [3.978, 0.544, 7.477], [3.627, 3.347, 6.102], [1.072, 5.159, 11.79], [9.898, 6.608, 9.444], [5.976, 8.555, 7.414], [4.214, 4.76, 5.503], [7.401, 4.099, 7.613], [1.072, 3.596, 11.311], [1.781, 5.502, 13.17], [3.658, 1.873, 9.567], [9.005, 6.106, 10.717], [0.808, 5.93, 9.096], [6.286, 2.871, 13.96], [5.089, 5.561, 12.185], [1.222, 9.154, 9.17], [8.033, 7.304, 11.096], [4.566, 9.791, 5.338], [4.319, 6.324, 5.998], [9.262, 5.064, 17.8], [1.08, 9.679, 12.914], [6.881, 4.369, 21.214], [9.468, 2.616, 22.312], [4.218, 9.618, 22.305], [0.335, 6.11, 18.538], [9.47, 9.615, 22.31], [8.322, 0.869, 22.738], [5.472, 6.116, 20.729], [2.75, 6.118, 20.925], [1.634, 4.369, 21.216], [5.004, 4.844, 15.635], [1.561, 4.498, 19.047], [2.706, 0.506, 17.252], [9.468, 6.114, 22.312], [5.512, 4.371, 22.689], [6.745, 7.914, 18.931], [6.627, 4.294, 19.068], [0.262, 7.871, 22.678], [1.334, 7.802, 19.204], [0.95, 2.414, 13.624], [1.635, 7.869, 21.209], [1.761, 9.191, 17.155], [8.32, 4.369, 22.74], [10.244, 4.364, 15.194], [0.261, 4.364, 22.686], [6.953, 3.735, 15.208], [4.345, 9.654, 17.193], [3.314, 8.013, 16.358], [6.844, 9.865, 18.132], [3.723, 2.056, 18.376], [6.884, 7.864, 21.21], [9.826, 7.716, 17.709], [2.747, 2.621, 20.929], [6.879, 1.014, 19.225], [9.363, 6.747, 15.223], [6.13, 8.604, 12.782], [0.223, 2.611, 20.73], [2.676, 3.721, 17.645], [8.002, 6.114, 20.918], [4.216, 6.795, 17.652], [5.469, 2.627, 20.729], [6.885, 0.868, 21.21], [2.747, 9.619, 20.917], [8.891, 8.524, 16.153], [5.511, 0.87, 22.677], [7.452, 9.122, 11.462], [0.294, 9.431, 18.625], [8.321, 7.861, 22.738], [4.712, 4.176, 17.497], [7.997, 2.62, 20.924], [3.071, 7.872, 22.736], [2.853, 4.28, 15.645], [4.218, 2.62, 22.315], [1.454, 0.566, 18.899], [1.632, 0.868, 21.211], [8.835, 9.93, 17.868], [3.071, 0.867, 22.736], [6.974, 9.161, 16.14], [0.22, 9.62, 20.725], [5.512, 7.869, 22.681], [5.879, 6.156, 18.467], [5.683, 2.51, 18.558], [3.071, 4.372, 22.746], [4.22, 6.119, 22.314], [0.896, 5.932, 14.986], [5.47, 9.614, 20.722], [1.554, 6.144, 16.861], [4.298, 8.919, 14.704], [1.709, 2.286, 16.654], [0.227, 6.114, 20.732], [10.077, 9.625, 15.117], [0.261, 0.864, 22.684], [7.994, 9.616, 20.928], [1.97, 0.238, 15.128], [4.014, 1.356, 15.68], [0.029, 1.122, 11.422], [5.479, 0.009, 15.37], [6.635, 5.909, 16.558], [2.579, 2.416, 14.786], [4.601, 7.412, 13.162], [8.555, 4.972, 16.022], [4.151, 6.466, 14.91], [6.197, 1.098, 17.003], [3.397, 8.169, 11.772], [1.655, 7.981, 14.819]]}, "structure_after_r2SCAN": {"cell_angstrom": [10.5, 10.5, 28.0], "elements": "Si O Si O O Si Si O Si O O O O Si O Si O O O O Si O Si O O Si Si Si O O O O Si O O Si O O O Si O O O Si O Si O O O O O O O Si Si O O O O O O O Si Si Si O Si O O Si O O Hf Hf Hf Hf Hf O O O Hf Hf O Hf Hf O O O O O O Hf O O O O O O Hf Hf O Hf O O O O O O Hf O O O Hf O Hf O Hf Hf O O O O O Hf O Hf O O O O O Hf Hf O Hf Hf O O O O O O O O O O O Zr O Zr Zr Zr O O O O", "tags": "111100101001000000000101111000010101001010100010101100110001111111110011222122222111221121121212111112121112121222121121221212121221122121112122111111111111", "positions_angstrom": [[7.113, 4.765, 9.135], [1.762, 5.782, 10.416], [1.625, 9.204, 14.564], [9.073, 9.508, 12.634], [0.617, 8.298, 5.746], [5.634, 7.336, 8.427], [5.648, 3.952, 11.709], [6.863, 6.361, 8.876], [10.496, 10.071, 12.172], [8.092, 10.269, 7.822], [0.619, 5.64, 5.882], [5.093, 8.118, 9.751], [3.835, 1.949, 5.256], [0.667, 4.243, 6.712], [4.625, 6.351, 7.601], [8.202, 0.136, 6.228], [4.425, 3.103, 7.497], [7.179, 9.641, 5.416], [0.771, 4.534, 8.31], [8.822, 2.155, 8.456], [4.677, 1.736, 8.336], [5.966, 4.067, 10.062], [8.435, 2.931, 7.09], [2.716, 9.189, 9.567], [4.551, 2.684, 11.824], [1.288, 2.134, 12.283], [3.884, 1.426, 11.078], [1.352, 7.004, 6.342], [7.817, 1.752, 6.105], [5.42, 7.312, 5.254], [9.778, 3.491, 6.39], [10.103, 5.68, 11.927], [3.579, 0.453, 5.899], [6.895, 3.264, 12.533], [2.006, 3.444, 6.279], [3.988, 8.939, 10.641], [9.753, 10.49, 5.748], [1.272, 7.04, 7.975], [4.589, 10.424, 11.027], [5.799, 8.831, 5.821], [5.13, 2.992, 14.464], [2.869, 7.014, 5.793], [2.38, 1.153, 11.549], [7.788, 0.97, 8.871], [6.238, 1.427, 8.66], [0.658, 9.84, 6.244], [8.395, 4.781, 10.128], [2.009, 0.063, 5.689], [0.211, 9.636, 10.518], [0.725, 9.852, 7.853], [7.813, 0.226, 10.302], [6.828, 0.953, 14.05], [3.978, 0.544, 7.477], [3.627, 3.347, 6.102], [1.148, 5.113, 11.809], [9.982, 6.659, 9.508], [5.976, 8.555, 7.414], [4.214, 4.76, 5.503], [7.401, 4.099, 7.613], [1.07, 3.52, 11.485], [1.968, 5.497, 13.114], [3.715, 1.905, 9.57], [9.078, 6.122, 10.751], [0.859, 5.943, 9.096], [6.664, 2.56, 14.005], [5.224, 5.389, 12.308], [1.198, 9.48, 9.321], [8.114, 7.337, 11.109], [4.566, 9.791, 5.338], [4.319, 6.324, 5.998], [10.018, 4.611, 17.852], [1.196, 9.387, 12.97], [7.62, 3.857, 21.368], [10.207, 2.104, 22.467], [4.957, 9.106, 22.46], [1.062, 5.674, 18.646], [10.209, 9.103, 22.464], [9.06, 0.357, 22.892], [6.211, 5.605, 20.884], [3.489, 5.606, 21.079], [2.373, 3.857, 21.371], [5.512, 4.515, 15.89], [2.32, 4.103, 19.162], [3.484, -0.031, 17.544], [10.206, 5.602, 22.466], [6.251, 3.859, 22.843], [7.4, 7.362, 19.089], [7.426, 3.799, 19.219], [1.001, 7.359, 22.833], [2.073, 7.349, 19.319], [1.838, 2.433, 13.734], [2.374, 7.357, 21.363], [2.396, 8.803, 17.22], [9.059, 3.857, 22.895], [10.819, 4.05, 15.201], [1.0, 3.852, 22.841], [7.454, 3.464, 15.139], [5.101, 9.092, 17.529], [3.871, 7.472, 16.55], [7.294, 9.302, 18.317], [4.553, 1.427, 18.649], [7.622, 7.352, 21.365], [10.478, 7.263, 17.937], [3.486, 2.109, 21.083], [7.56, 0.443, 19.37], [9.905, 6.387, 15.414], [6.142, 8.467, 12.729], [0.962, 2.099, 20.885], [3.467, 3.063, 17.996], [8.741, 5.603, 21.073], [4.896, 6.123, 17.652], [6.208, 2.115, 20.884], [7.624, 0.357, 21.365], [3.486, 9.107, 21.072], [9.487, 8.156, 16.426], [6.25, 0.358, 22.832], [7.524, 9.135, 11.556], [0.945, 8.961, 18.805], [9.06, 7.349, 22.892], [5.462, 3.62, 17.734], [8.736, 2.108, 21.078], [3.81, 7.36, 22.89], [3.499, 3.796, 16.124], [4.957, 2.108, 22.469], [2.197, 0.039, 19.133], [2.371, 0.356, 21.365], [9.399, 9.419, 18.074], [3.81, 0.355, 22.891], [7.566, 8.695, 16.287], [0.959, 9.108, 20.879], [6.251, 7.357, 22.836], [6.55, 5.597, 18.659], [6.488, 2.003, 18.725], [3.81, 3.86, 22.9], [4.958, 5.607, 22.469], [1.327, 5.716, 15.046], [6.209, 9.102, 20.876], [2.159, 6.015, 16.841], [4.871, 8.51, 15.0], [2.425, 1.699, 16.989], [0.966, 5.602, 20.886], [10.699, 9.195, 15.353], [1.0, 0.352, 22.839], [8.733, 9.104, 21.083], [2.523, -0.047, 14.988], [4.639, 0.798, 15.921], [-0.035, 1.19, 12.19], [6.169, -0.389, 15.5], [7.287, 5.441, 16.75], [3.205, 1.979, 15.089], [4.66, 7.231, 13.32], [9.148, 4.54, 16.14], [4.543, 6.033, 15.017], [6.9, 0.643, 17.11], [3.512, 8.075, 11.872], [2.349, 7.722, 14.7]]}, "run_times": ["melt and quench of 2 cells with the learned potential PET-MAD, 64 runs (156 atoms): 1,876 to 5,556 s each on 4 vCPUs (AMD EPYC, Intel Xeon).", "r²SCAN relaxation, 128 runs (156 atoms): 100 to 693 s each on 16 vCPUs (AMD EPYC, Intel Xeon).", "HSE06 single point, 4 runs (156 atoms): 367 to 879 s each on 16 vCPUs (AMD EPYC, Intel Xeon)."]}